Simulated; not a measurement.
{"formula": "KPaWO6", "space_group": "Imma", "property": "effective masses", "method": {"name": "r²SCAN without spin–orbit coupling or phonons, as the bare bands' conductivity masses, averaged over each edge's carriers at 300 K", "program": "The DFT code and BoltzTraP2 26.3.1", "known_error": "We have no test on f bands, whose masses depend strongly on the functional."}, "notes": ["A carrier's mass is the harmonic mean over directions.", "The distance to the next band is the least at one k-point, among the states within 0.1 eV of the edge.", "In reality an actinide's 5f bands are much changed by spin–orbit coupling and by correlation, which are left out, so the figures for any edge that is made of them are only a rough guide.", "Coordinates of k are in the reciprocal axes of the conventional cell.", "The remaining notes are on the crystal's structure and ground state.", "Few compounds of Pa have been made, so a missing competing phase is likelier than usual.", "Where empty 5f levels set the gap, that in r²SCAN can be far narrower than a hybrid functional's, and we haven't tested it against measurement.", "With spin–orbit coupling a gap in r²SCAN is usually too narrow, so it needn't be nearer the real one than the gap without."], "structure": {"cell": {"a": 7.414, "b": 7.819, "c": 10.942}, "sites": [["K", "4e", 0, 0.25, 0.653], ["Pa", "4a", 0, 0, 0], ["W", "4c", 0.25, 0.25, 0.25], ["O", "4e", 0, 0.25, 0.2929], ["O", "4e", 0, 0.25, 0.9179], ["O", "16j", 0.2059, 0.076, 0.1315]], "relaxed_in": "r²SCAN", "starting_structure": "a calculated one from the Alexandria database"}, "values": {"electron_mass_mₑ": 1.0, "electron_masses_by_direction_mₑ": {"along a": 0.65, "along c": 1.1, "along b": 2.1}, "electron_density_of_states_mass_mₑ": 2.5, "effective_density_of_conduction_states_at_300_K_per_cm3": 9.8e+19, "conduction_bottom_at": "zone-boundary point k = (0, 0, 1)", "distance_to_the_next_conduction_band_eV": 0.04, "hole_mass_mₑ": 2.8, "hole_masses_by_direction_mₑ": {"along b": 1.9, "along c": 3.6, "along a": 3.7}, "hole_density_of_states_mass_mₑ": 3.0, "effective_density_of_valence_states_at_300_K_per_cm3": 1.3e+20, "valence_top_at": "zone-boundary point k = (0, 0, 1)", "distance_to_the_next_valence_band_eV": 0.04}, "ground_state": {"method": "r²SCAN", "program": "dft", "energy_above_hull_meV_per_atom": 92, "magnetic_order": "none"}, "run_times": {"this_property": ["r²SCAN single point with band energies, 6 runs (18 atoms, 3×3×3 k-mesh): from 5 s (bands at 38 k-points) to 35 s (bands at 320 k-points) on 16 vCPUs, summing to 1.9 min.", "BoltzTraP2, band interpolation and Boltzmann transport (18 atoms, 6 bands, 543 irreducible k-points): 14 s on 4 vCPUs (Intel Xeon).", "Together these used 32 vCPU-minutes."]}}